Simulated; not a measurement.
{"series": "Ions by the loss of X from AsPhX2, in the gas", "what_changes": "the ligand X", "about": "These values are gathered from the members' own records, and the series may have further members that aren't given here. A pair of members is compared in the methods that have both. The methods disagree on it if two put it in opposite orders, each by more than any stated margin, and it's otherwise too close to tell if one is within that margin. Signs are counted likewise. A percentage is null where the mean size is within the margin. Agreement between methods doesn't show that they're right.", "quantities": [{"quantity": "the threshold at 0 K of dissociative attachment, with the electron on what is lost, in eV", "methods_and_checks": ["A threshold is the least energy that an electron has to bring for the parts at rest, with no barrier or resonance calculated, and a negative one means that the step gives out energy. Single points in PySCF, in a triple-zeta basis with diffuse functions (quadruple zeta for CCSD(T)), on ωB97X-D3(BJ) structures, with a shared spin–orbit shift and, unless the value is vertical, zero-point energy. A member may never have been made. Each ion has the lowest form that any start reached. Other isomers weren't searched for, and may lie lower. Thresholds of attachment aren't checked against measurements."], "members": [{"member": "e⁻ + AsH2Ph → AsHPh + H⁻ (X = H)", "ωB97M-V": 2.18, "PBE0-D3(BJ)": 2.26, "r²SCAN-D4": 2.16, "B2GP-PLYP-D3(BJ)": 2.42, "CCSD(T)": 2.24}, {"member": "e⁻ + AsMe2Ph → AsMePh + CH3⁻ (X = Me)", "ωB97M-V": 2.6, "PBE0-D3(BJ)": 2.65, "r²SCAN-D4": 2.51, "B2GP-PLYP-D3(BJ)": 2.69, "CCSD(T)": 2.61}, {"member": "e⁻ + AsPhCl2 → AsPhCl + Cl⁻ (X = Cl)", "ωB97M-V": -0.39, "PBE0-D3(BJ)": -0.35, "r²SCAN-D4": -0.42, "B2GP-PLYP-D3(BJ)": -0.3, "CCSD(T)": -0.36}], "agreement": {"margin": 0.05, "all methods": {"on_each_member's_sign": {"agree": 3, "disagree": 0}, "on_each_pair's_order": {"agree": 3, "disagree": 0}}, "PBE0-D3(BJ) against ωB97M-V": {"on_each_member's_sign": {"agree": 3, "disagree": 0}, "on_each_pair's_order": {"agree": 3, "disagree": 0}, "mean_difference": 0.0567, "mean_absolute_difference_as_percent_of_the_mean_size": 3.3, "mean_absolute_difference_in_changes_between_members_as_percent_of_their_mean_size": 1.3}, "r²SCAN-D4 against ωB97M-V": {"on_each_member's_sign": {"agree": 3, "disagree": 0}, "on_each_pair's_order": {"agree": 3, "disagree": 0}, "mean_difference": -0.0467, "mean_absolute_difference_as_percent_of_the_mean_size": 2.7, "mean_absolute_difference_in_changes_between_members_as_percent_of_their_mean_size": 2.3}, "B2GP-PLYP-D3(BJ) against ωB97M-V": {"on_each_member's_sign": {"agree": 3, "disagree": 0}, "on_each_pair's_order": {"agree": 3, "disagree": 0}, "mean_difference": 0.14, "mean_absolute_difference_as_percent_of_the_mean_size": 8.1, "mean_absolute_difference_in_changes_between_members_as_percent_of_their_mean_size": 5.0}, "CCSD(T) against ωB97M-V": {"on_each_member's_sign": {"agree": 3, "disagree": 0}, "on_each_pair's_order": {"agree": 3, "disagree": 0}, "mean_difference": 0.0333, "mean_absolute_difference_as_percent_of_the_mean_size": 1.9, "mean_absolute_difference_in_changes_between_members_as_percent_of_their_mean_size": 1.7}}}, {"quantity": "the threshold at 0 K of dissociative ionisation, in eV", "methods_and_checks": ["A threshold is the least energy that an electron has to bring for the parts at rest, with no barrier or resonance calculated, and a negative one means that the step gives out energy. Single points in PySCF, in a triple-zeta basis with diffuse functions (quadruple zeta for CCSD(T)), on ωB97X-D3(BJ) structures, with a shared spin–orbit shift and, unless the value is vertical, zero-point energy. A member may never have been made. Each ion has the lowest form that any start reached. Other isomers weren't searched for, and may lie lower. The check that follows covers only the members that are marked as within it. On 16 measured thresholds of dissociative ionisation (of halomethanes, three hydrides and three carbonyls), ωB97M-V is off by a mean of 0.25 eV (2.1%), which passes the limit of 3% that was set beforehand, as do its trends."], "members": [{"member": "e⁻ + AsH2Ph → AsHPh⁺ + H + 2 e⁻ (X = H)", "ωB97M-V": 10.54, "PBE0-D3(BJ)": 10.45, "r²SCAN-D4": 10.5, "B2GP-PLYP-D3(BJ)": 10.39, "CCSD(T)": 10.58}, {"member": "e⁻ + AsMe2Ph → AsMePh⁺ + CH3 + 2 e⁻ (X = Me)", "ωB97M-V": 9.86, "PBE0-D3(BJ)": 9.78, "r²SCAN-D4": 9.63, "B2GP-PLYP-D3(BJ)": 9.73, "CCSD(T)": 9.9}, {"member": "e⁻ + AsPhCl2 → AsPhCl⁺ + Cl + 2 e⁻ (X = Cl)", "ωB97M-V": 10.74, "PBE0-D3(BJ)": 10.7, "r²SCAN-D4": 10.68, "B2GP-PLYP-D3(BJ)": 10.62, "CCSD(T)": 10.72}], "agreement": {"margin": 0.05, "all methods": {"on_each_member's_sign": {"agree": 3, "disagree": 0}, "on_each_pair's_order": {"agree": 3, "disagree": 0}}, "PBE0-D3(BJ) against ωB97M-V": {"on_each_member's_sign": {"agree": 3, "disagree": 0}, "on_each_pair's_order": {"agree": 3, "disagree": 0}, "mean_difference": -0.07, "mean_absolute_difference_as_percent_of_the_mean_size": 0.7, "mean_absolute_difference_in_changes_between_members_as_percent_of_their_mean_size": 5.7}, "r²SCAN-D4 against ωB97M-V": {"on_each_member's_sign": {"agree": 3, "disagree": 0}, "on_each_pair's_order": {"agree": 3, "disagree": 0}, "mean_difference": -0.11, "mean_absolute_difference_as_percent_of_the_mean_size": 1.1, "mean_absolute_difference_in_changes_between_members_as_percent_of_their_mean_size": 21.6}, "B2GP-PLYP-D3(BJ) against ωB97M-V": {"on_each_member's_sign": {"agree": 3, "disagree": 0}, "on_each_pair's_order": {"agree": 3, "disagree": 0}, "mean_difference": -0.133, "mean_absolute_difference_as_percent_of_the_mean_size": 1.3, "mean_absolute_difference_in_changes_between_members_as_percent_of_their_mean_size": 3.4}, "CCSD(T) against ωB97M-V": {"on_each_member's_sign": {"agree": 3, "disagree": 0}, "on_each_pair's_order": {"agree": 3, "disagree": 0}, "mean_difference": 0.02, "mean_absolute_difference_as_percent_of_the_mean_size": 0.3, "mean_absolute_difference_in_changes_between_members_as_percent_of_their_mean_size": 6.8}}}, {"quantity": "the threshold at 0 K of dissociative attachment, with the electron on what remains, in eV", "methods_and_checks": ["A threshold is the least energy that an electron has to bring for the parts at rest, with no barrier or resonance calculated, and a negative one means that the step gives out energy. Single points in PySCF, in a triple-zeta basis with diffuse functions (quadruple zeta for CCSD(T)), on ωB97X-D3(BJ) structures, with a shared spin–orbit shift and, unless the value is vertical, zero-point energy. A member may never have been made. Each ion has the lowest form that any start reached. Other isomers weren't searched for, and may lie lower. Thresholds of attachment aren't checked against measurements."], "members": [{"member": "e⁻ + AsH2Ph → AsHPh⁻ + H (X = H)", "ωB97M-V": 1.57, "PBE0-D3(BJ)": 1.47, "r²SCAN-D4": 1.42, "B2GP-PLYP-D3(BJ)": 1.5, "CCSD(T)": 1.51}, {"member": "e⁻ + AsMe2Ph → AsMePh⁻ + CH3 (X = Me)", "ωB97M-V": 1.51, "PBE0-D3(BJ)": 1.42, "r²SCAN-D4": 1.17, "B2GP-PLYP-D3(BJ)": 1.42, "CCSD(T)": 1.4}, {"member": "e⁻ + AsPhCl2 → AsPhCl⁻ + Cl (X = Cl)", "ωB97M-V": 1.56, "PBE0-D3(BJ)": 1.56, "r²SCAN-D4": 1.51, "B2GP-PLYP-D3(BJ)": 1.52, "CCSD(T)": 1.45}], "agreement": {"margin": 0.05, "all methods": {"on_each_member's_sign": {"agree": 3, "disagree": 0}, "on_each_pair's_order": {"agree": 0, "disagree": 1, "too_close_to_tell": 2}}, "PBE0-D3(BJ) against ωB97M-V": {"on_each_member's_sign": {"agree": 3, "disagree": 0}, "on_each_pair's_order": {"agree": 0, "disagree": 0, "too_close_to_tell": 3}, "mean_difference": -0.0633, "mean_absolute_difference_as_percent_of_the_mean_size": 4.1, "mean_absolute_difference_in_changes_between_members_as_percent_of_their_mean_size": null}, "r²SCAN-D4 against ωB97M-V": {"on_each_member's_sign": {"agree": 3, "disagree": 0}, "on_each_pair's_order": {"agree": 1, "disagree": 0, "too_close_to_tell": 2}, "mean_difference": -0.18, "mean_absolute_difference_as_percent_of_the_mean_size": 11.6, "mean_absolute_difference_in_changes_between_members_as_percent_of_their_mean_size": null}, "B2GP-PLYP-D3(BJ) against ωB97M-V": {"on_each_member's_sign": {"agree": 3, "disagree": 0}, "on_each_pair's_order": {"agree": 1, "disagree": 0, "too_close_to_tell": 2}, "mean_difference": -0.0667, "mean_absolute_difference_as_percent_of_the_mean_size": 4.3, "mean_absolute_difference_in_changes_between_members_as_percent_of_their_mean_size": null}, "CCSD(T) against ωB97M-V": {"on_each_member's_sign": {"agree": 3, "disagree": 0}, "on_each_pair's_order": {"agree": 1, "disagree": 0, "too_close_to_tell": 2}, "mean_difference": -0.0933, "mean_absolute_difference_as_percent_of_the_mean_size": 6.0, "mean_absolute_difference_in_changes_between_members_as_percent_of_their_mean_size": null}}}]}